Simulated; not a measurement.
{"formula": "MnSbSe2Br", "space_group": "Pnma", "property": "magnetocrystalline anisotropy and orbital moments", "method": {"name": "r²SCAN with spin–orbit coupling, in the projected form, by second variation, without the spins' canting", "program": "dft", "known_error": "On insulators with first-row d³ or high-spin d⁵ ions in our tests, it missed the measured anisotropy by up to 0.35 meV per magnetic atom. On eight of those in the DFT code, second variation missed by up to 0.13 meV, which was half of that crystal's measured value, and gave the wrong sign for one with a tiny anisotropy. r²SCAN has no unique form for spins that can tilt. On 60 random magnets with small cells, in the DFT code but with older PAW data and coarser k-meshes, the spin–orbit part in its multicollinear form, which we trust less, differed from the projected form's by a median of 21%, and had the other sign for 6."}, "notes": ["These values belong to the calculated collinear order, which may well not be the real one, and another order would have others.", "The anisotropy is for 0 K, and includes the dipolar energy. We haven't tested the orbital moments against measurements.", "The remaining notes are on the crystal's structure and ground state.", "Without a U, the gap in r²SCAN+rVV10 of a compound with moments on an open d shell can be several times too narrow.", "r²SCAN+rVV10 can choose the wrong magnetic order, or give one to a crystal that really has none."], "structure": {"cell": {"a": 9.896, "b": 3.964, "c": 12.817}, "sites": [["Mn", "4c", 0.0032, 0.25, 0.2359], ["Sb", "4c", 0.3124, 0.25, 0.9621], ["Se", "4c", 0.0558, 0.25, 0.6168], ["Se", "4c", 0.2463, 0.25, 0.3219], ["Br", "4c", 0.4338, 0.25, 0.6108]], "relaxed_in": "r²SCAN+rVV10", "starting_structure": "a measured one from the Crystallography Open Database"}, "values": {"anisotropy_constant_MJ_per_m3": 0.1, "anisotropy_energy_meV_per_magnetic_atom": 0.078, "easy_axis": "a", "hard_axis": "b", "direction_is_clear_of_the_known_error": false, "orbital_moments_μB": {"spins along a": {"Mn": 0.014}, "spins along c": {"Mn": 0.014}}}, "ground_state": {"method": "r²SCAN+rVV10", "program": "dft", "energy_above_hull_meV_per_atom": 0, "magnetic_order": "antiferromagnetic"}, "notes_on_the_results": {"notes": ["In the calculated order, spins are opposed in all of the Mn–Mn pairs at 3.96 Å and in all at 4.96 Å. The real crystal's pattern can be another.", "Spin–orbit coupling is added to the collinear state by second variation. In r²SCAN the spin moments within atomic spheres are Mn ±4.38 μB. Without spin–orbit coupling, and on a rough k-mesh, the gap is about 1.6 eV.", "The easiest direction comes out as a. Spins along c cost 0.078 meV per magnetic atom more, and along b, the hardest, 0.183. The barrier between the first two is K = 0.100 MJ/m³. In our tests on insulators semilocal functionals have missed by as much as this K, so which direction is easiest is in some doubt. The order has less symmetry than the crystal, and these directions are for one of its domains.", "In meV per magnetic atom, the energy along c less that along a is made of +0.091 from spin–orbit coupling in second variation and −0.012 from the dipolar fields between the atoms (without a sample's shape). Half the change in each element's spin–orbit energy is Mn +0.073, Sb +0.019, Se −0.026, Br +0.023. That splits what two elements cause together equally between them, and would add up to the first part if second order were exact.", "Orbital moments are means over a site's atoms, projected on orthogonalised (Löwdin) atomic orbitals, in second variation, and positive where parallel to the atom's spin.", "The dipolar part is summed over the spin density of the run without spin–orbit coupling. It leaves out each atom's field on itself, taking an atom to be all the points that lie nearest to it. With touching spheres as the atoms, it would be −0.013 meV per magnetic atom, in place of −0.012.", "In its projected form, r²SCAN sees the spin density only along the direction that is being tested, so a tilt of the spins away from that direction has no exchange field. Symmetry lets the spins cant when they lie along some of these directions. The projected form leaves out the energy of that canting, which can exceed the whole anisotropy, and reverse its sign. Second variation in the multicollinear form, which includes canting but can also give an ion a false anisotropy, above all one of spin ½, would make the whole energy along c less that along a +0.093 meV per magnetic atom, in place of +0.078.", "The finest k-mesh has 96 points, with a smearing of 0.05 eV. The directions are compared by their free energies at that smearing. The PAW data and the cutoff, of 528 eV, are the defaults of the DFT code."]}, "run_times": {"this_property": ["r²SCAN single point (40 atoms, 12 k-points, spin-polarised): 16 s on 16 vCPUs (Intel Xeon).", "NumPy and SciPy, dipolar sum over the spin density: 16 s on 16 vCPUs (Intel Xeon).", "r²SCAN single point with force-theorem magnetic anisotropy, continued from the converged state, 3 runs (40 atoms, 12 k-points, spin-polarised): from 83 s to 5.6 min (96-point k-mesh for the non-self-consistent bands) on 16 vCPUs (Intel Xeon), summing to 11 min.", "Together these used 3.0 vCPU-hours."]}}